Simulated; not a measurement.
{"formula": "RbTl2Sn2Cl7", "space_group": "Imm2", "property": "Bader charges", "method": {"name": "r²SCAN+rVV10, with Bader's analysis of the density", "program": "our DFT code", "known_error": "In our tests on over 100 crystals, our DFT code's and VASP's mean charges of an element differed by 0.01 e in the median, and by about 0.3 e at most, in perchlorates, where our DFT code's match a calculation with all the electrons."}, "notes": ["A Bader charge is not an oxidation state: in a salt it's usually smaller, and in an alloy it also counts how the atoms share the space.", "Our own script averages the atoms' charges, and gives any maximum of the density on a bond between two like atoms of a non-metal or metalloid to those atoms.", "The values leave out spin–orbit coupling.", "The remaining notes are on the crystal's structure and ground state.", "Without spin–orbit coupling, the gap in r²SCAN+rVV10 of a halide of Tl or Pb is typically about 10% too narrow.", "With spin–orbit coupling a gap in r²SCAN+rVV10 is usually too narrow, so it needn't be nearer the real one than the gap without."], "values": {"mean_charges_e": {"Rb": 0.9, "Tl": 0.72, "Sn": 1.3, "Cl": -0.71}, "mean_basin_volumes_Å3": {"Rb": 30.9, "Tl": 32.6, "Sn": 22.8, "Cl": 34.2}}, "structure": {"cell": {"a": 5.5, "b": 23.607, "c": 6.16}, "sites": [["Rb", "2a", 0, 0, 0], ["Tl", "4d", 0, 0.2886, 0.4253], ["Sn", "4d", 0, 0.3906, 0.0239], ["Cl", "2b", 0, 0.5, 0.139], ["Cl", "4d", 0, 0.1029, 0.5246], ["Cl", "4d", 0, 0.268, 0.9018], ["Cl", "4d", 0, 0.4159, 0.6275]], "relaxed_in": "r²SCAN+rVV10", "starting_structure": "a calculated one from the Alexandria database"}, "ground_state": {"method": "r²SCAN+rVV10", "program": "our DFT code", "energy_above_hull_meV_per_atom": 73, "magnetic_order": "none"}, "notes_on_the_results": {"notes": ["The basins leave out 5% of the cell, where the density is under 0.001 electrons per bohr³."]}, "run_times": {"this_property": ["Our DFT code, r²SCAN+rVV10 single point with Bader charges (12 atoms, 100 k-points): 87 s on 4 vCPUs (Intel Xeon)."]}}